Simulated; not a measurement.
{"formula": "Ba6SbS2Cl3", "space_group": "C2/m", "property": "Mössbauer parameters", "of": {"nucleus": "121Sb"}, "method": {"name": "r²SCAN+rVV10", "program": "dft", "known_error": "In our tests its isomer shifts missed 16 measured ones by 0.5 mm/s on average, and its quadrupole couplings missed 83 measured ones of various elements, three of them Sb's, by 10% in the median."}, "notes": ["The parameters are for atoms at rest. Velocities are for the γ ray of 37.13 keV. The coupling is eQVzz, for the ground level's tabulated quadrupole moment Q of −543 mb (Stone, IAEA, INDC(NDS)-0833, 2021).", "The isomer shift is against InSb, from the density at the nucleus by a straight line that is fitted to the measured shifts of 16 sites. In our tests that line put InSb itself at +0.47 mm/s, and not at zero. How well it ranks similar crystals hasn't been tested.", "Spin–orbit coupling is left out, which can move the gradients at and beside Sb. In our tests it moved some heavy elements' by next to nothing, and Bi's in Bi₂Se₃ by over half."], "values": {"sites": {"Sb": {"isomer_shift_mm_per_s": 1.13, "quadrupole_coupling_mm_per_s": -1.39, "Vzz_1e21_V_per_m2": 3.17, "asymmetry": 0.12, "Vzz_axis": "at 57° to its shortest bond (to Ba)"}}}, "structure": {"cell": {"a": 7.998, "b": 13.857, "c": 7.838, "beta": 109.93}, "sites": [["Ba", "4i", 0.2682, 0, 0.7589], ["Ba", "8j", 0.245, 0.3256, 0.7595], ["Sb", "2a", 0, 0, 0], ["S", "4g", 0, 0.3332, 0], ["Cl", "2d", 0, 0.5, 0.5], ["Cl", "4h", 0, 0.1612, 0.5]], "relaxed_in": "r²SCAN+rVV10", "starting_structure": "a calculated one from the Alexandria database"}, "ground_state": {"method": "r²SCAN+rVV10", "program": "dft", "energy_above_hull_meV_per_atom": 38, "magnetic_order": "none"}, "notes_on_the_results": {"notes": ["By Löwdin's projections, Sb's valence shell holds 1.47 s and 3.94 p electrons, of which the p orbital along the axis of Vzz holds 1.32 electrons, and the two across it 1.31 each on average. These counts move charge from anions to cations, so they compare only between sites with like neighbours, and to about 0.03 electron. In our tests an imbalance of under 0.2 electron followed the gradient poorly. In a few test crystals an s electron was worth about −19 mm/s of shift, and a p electron +1."]}, "run_times": {"this_property": ["r²SCAN+rVV10 single point with electric field gradients, 2 runs (12 atoms): 20 s (240 k-points) and 89 s (8×8×8 k-mesh) on 16 vCPUs (Intel Xeon).", "r²SCAN+rVV10 single point (12 atoms, 240 k-points): 72 s on 16 vCPUs (Intel Xeon).", "Together these used 48 vCPU-minutes."]}}